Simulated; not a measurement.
{"formula": "Ca2FeGaO5", "space_group": "Pnma", "property": "band gap", "method": {"name": "HSE06, without phonons or spin–orbit coupling", "program": "dft", "known_error": "In our tests on 44 magnetic insulators of 3d metals, HSE06 missed the measured gap, mostly an edge of absorption, by 0.7 eV on average, and was usually too wide."}, "notes": ["Excitations within a partly filled d shell can absorb light far below this gap.", "Coordinates of k are in the reciprocal axes of the conventional cell.", "The remaining notes are on the crystal's structure and ground state.", "r²SCAN+U can choose the wrong magnetic order, or give one to a crystal that really has none."], "structure": {"cell": {"a": 5.41, "b": 14.592, "c": 5.62}, "sites": [["Ca", "8d", 0.0225, 0.1087, 0.4745], ["Fe", "4a", 0, 0, 0], ["Ga", "4c", 0.0472, 0.25, 0.932], ["O", "4c", 0.3923, 0.25, 0.8697], ["O", "8d", 0.0331, 0.6427, 0.9227], ["O", "8d", 0.2338, 0.5166, 0.2667]], "relaxed_in": "r²SCAN+U (U = 2.5 eV on Fe)", "starting_structure": "a calculated one from the Materials Project"}, "values": {"band_gap_eV": 3.28, "gap_type": "indirect", "valence_top_at": "zone-boundary point k = (0, 0.5, 0.5)", "conduction_bottom_at": "zone-boundary point k = (0.5, 0.5, 0)", "least_direct_gap_eV": 3.34, "least_direct_gap_at": "zone-boundary point k = (0, 0.5, 0.5)", "sizes_of_the_largest_moments_within_atomic_spheres_μB": {"Fe": 3.95}}, "ground_state": {"method": "r²SCAN+U", "program": "dft", "energy_above_hull_meV_per_atom": 0, "band_gap_eV": 2.28, "magnetic_order": "antiferromagnetic"}, "run_times": {"this_property": ["HSE06 single point with band energies (36 atoms, 18 k-points, bands at 7 k-points, spin-polarised): 2.2 min on 16 vCPUs (AMD EPYC)."]}}